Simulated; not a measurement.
{"material": "amorphous SiO₂/largely crystalline HfO₂ with an oxide layer of 50% Gd and 50% Ge", "family": "dipole layers between amorphous silica and largely crystalline hafnia", "design": {"dopant": "Ge", "codopant": "Gd", "share": 50}, "added_cations_1e14_per_cm2": {"Gd": 3.63, "Ge": 3.63}, "method": "Learned potentials made this structure. NEP89 quenched the two films, and PET-MAD relaxed them, and then, with every mass set to 25 u, melted the middle of the stack at 5000 K, held it at 3200 K for 4.5 ps, cooled it to 1400 K in 9 ps and then to 100 K, and relaxed it. r²SCAN in VASP at 420 eV (PAW, Γ point, dipole correction) then relaxed it for up to 12 steps, towards 0.12 eV/Å. Atoms tagged 0 stayed where the potentials put them, and those tagged 2 moved as one body. A threshold shift is the vacuum step of a blank, which is the same stack with a layer of HfO₂, less this stack's. The learned potential is poor for open 4f shells, so it melted Y in place of Gd, and only the DFT relaxation tells the two apart. There Gd is trivalent, with its 4f electrons held in the core, so their levels are left out of the gap. Our DFT code has no PAW file of Eu, Gd or Yb with 4f in the core, so VASP calculated these cells. The undoped ones are our DFT code's.", "check_against_measurements": "This method missed its check: for six elements, differences between mean shifts were 0.32 V off, where 0.25 was allowed and predicting no change gives 0.44. That supports a large change's direction, and not its size. The other quantities are unchecked. Measured with Gd alone, in other stacks: about −0.35 V from a cap of unknown dose, though +0.11 V without the gate's silicon overlayer (Caraveo-Frescas et al., Applied Physics Letters, 2012). No measured shift was compared for Ge.", "limits": "There is no silicon channel, gate metal or fixed charge, and the layer was put at the interface by hand. The potentials have no explicit long-range electrostatics. PET-MAD's energies favour large dipoles more than r²SCAN's do, so it probably exaggerates differences between layers. The slab's free faces can set its gap. The melt's height is fixed by an assumed volume for each oxide, which the added thickness mostly repeats.", "note": "This is one small glass. Its step scatters from glass to glass by 0.6 to 1.2 V, depending on the layer, so only the mean of many is a prediction. A state's shares are of its weight inside VASP's PAW spheres, and another division would give other shares.", "zero_of_the_shifts": "The blank only adds HfO₂ to HfO₂, which should shift nothing, yet its vacuum step lies 0.26 ± 0.05 V from that of the stack with no layer, for an unknown cause. So the zero of these shifts is unsure by about that much, and those from the blank were mostly more negative than the measured ones.", "threshold_shift_of_all_cells_V": {"mean": -0.28, "standard_error": 0.069, "cells": 125, "mean_from_the_stack_with_no_layer": -0.024}, "r2SCAN": {"vacuum_step_hafnia_less_silica_eV": -1.202, "slab_gap_eV": 3.833, "highest_filled_state_shares": {"Si": 0.0, "O": 0.91, "Hf": 0.08, "Ge": 0.0, "Gd": 0.01}, "lowest_empty_state_shares": {"Si": 0.01, "O": 0.35, "Hf": 0.38, "Ge": 0.15, "Gd": 0.11}, "threshold_shift_V": -0.639, "largest_force_left_eV_per_angstrom": 0.089, "dopants": {"Gd": {"effective_coordination_number": 5.83, "oxygen_bond_angstrom": 2.309, "share_of_its_oxygens_on_Si": 0.18, "share_of_its_oxygens_on_Hf": 0.73}, "Ge": {"effective_coordination_number": 3.95, "oxygen_bond_angstrom": 1.754, "share_of_its_oxygens_on_Si": 0.33, "share_of_its_oxygens_on_Hf": 0.53}}, "Si_O_Si_bridges": 43, "oxygens_on_one_Si": 10, "O_O_bonds": 0}, "structure_from_the_learned_potentials": {"cell_angstrom": [10.5, 10.5, 29.0], "elements": "Si O O O O Si Si O O O Si O Si O O Si Si O Si Si O O O O O O O Si O O Si O O O O O O O Si O Si Si O O Si O Si O O O O Si O O O O Si O O O Si O O Si O O Si O O Si Si Si O O O O Hf O O Hf Hf O O O O O Hf O O O O O Hf O O O Hf O O O O O O Hf O O Hf Hf Hf O O O O O Hf O O Hf Hf Hf O O Hf O O Hf O O O O Hf Hf O O Hf O Hf O Hf Hf O Hf Hf O O Ge O Gd O O O O O Gd O O Ge Gd O O O O Ge Ge O Gd", "tags": "1111101001001000110101010100110100111100100110101001001000011110010110111121112112111211121211222122111121221212211111122222212121221122221222221111111111111111111111", "positions_angstrom": [[8.16, 4.995, 11.343], [7.209, 6.243, 11.76], [1.658, 8.481, 10.79], [10.112, 1.918, 13.033], [8.357, 4.121, 12.706], [1.683, 9.349, 5.82], [9.21, 6.814, 9.512], [3.358, 4.165, 8.416], [4.925, 0.256, 5.578], [8.505, 8.026, 10.344], [9.61, 0.079, 6.004], [5.833, 0.377, 8.044], [4.767, 1.705, 10.954], [0.012, 7.313, 8.696], [5.95, 8.423, 5.248], [5.747, 9.278, 8.314], [7.659, 2.458, 9.822], [4.699, 2.403, 12.443], [7.364, 8.308, 6.092], [3.765, 3.402, 13.367], [2.105, 6.207, 7.663], [4.841, 7.522, 15.522], [8.967, 1.576, 5.826], [8.893, 0.467, 18.144], [4.511, 8.769, 7.369], [5.585, 8.769, 9.797], [7.072, 8.589, 7.676], [4.584, 9.181, 5.775], [7.87, 0.561, 12.944], [2.156, 0.22, 12.111], [1.116, 0.447, 8.125], [4.86, 0.154, 11.388], [8.209, 4.13, 6.516], [3.106, 8.949, 5.097], [9.004, 7.844, 12.975], [2.139, 6.494, 12.206], [6.171, 1.992, 10.188], [6.658, 8.782, 12.153], [8.014, 2.541, 6.748], [8.266, 6.064, 8.417], [7.865, 7.744, 11.829], [0.682, 6.831, 7.292], [0.907, 7.991, 6.213], [10.139, 10.178, 11.689], [5.295, 9.135, 11.337], [1.533, 2.036, 8.11], [9.186, 0.915, 12.077], [8.243, 2.182, 8.32], [1.582, 4.944, 10.102], [2.145, 10.183, 7.132], [6.48, 2.259, 6.34], [1.182, 9.989, 11.1], [10.131, 0.107, 7.562], [10.202, 5.732, 6.636], [7.606, 4.032, 10.188], [7.892, 6.78, 5.923], [8.597, 5.654, 6.867], [3.987, 2.076, 7.15], [8.492, 9.428, 5.685], [9.487, 5.702, 10.689], [1.789, 4.996, 11.72], [3.446, 6.65, 9.858], [8.738, 1.71, 10.772], [5.31, 1.259, 6.782], [0.48, 10.253, 5.126], [3.611, 2.002, 9.828], [3.064, 2.584, 8.348], [1.151, 0.124, 9.653], [4.103, 8.204, 11.885], [2.675, 5.5, 8.983], [2.862, 7.48, 11.159], [9.41, 8.452, 14.441], [3.846, 5.296, 20.038], [3.087, 4.155, 12.105], [1.971, 9.193, 22.089], [8.388, 5.973, 17.729], [2.426, 9.036, 19.152], [4.307, 2.616, 19.718], [8.969, 9.193, 22.088], [4.453, 9.364, 15.936], [2.047, 5.226, 19.013], [3.721, 8.867, 23.902], [9.745, 7.279, 19.479], [2.63, 10.221, 15.577], [0.363, 5.237, 17.529], [1.966, 1.22, 21.888], [10.41, 7.233, 17.451], [7.862, 8.969, 14.977], [4.053, 8.126, 19.988], [5.47, 3.941, 22.088], [6.346, 9.582, 17.119], [8.971, 3.945, 22.091], [5.384, 6.712, 19.8], [0.433, 2.336, 20.096], [3.72, 1.174, 23.842], [0.219, 6.426, 23.853], [3.722, 10.306, 22.371], [2.101, 3.307, 18.361], [7.22, 6.425, 23.847], [1.971, 3.945, 22.086], [1.76, 7.184, 18.652], [7.49, 0.062, 20.285], [3.468, 0.05, 20.291], [5.991, 3.316, 19.098], [0.223, 3.615, 23.901], [6.892, 8.126, 19.737], [5.47, 7.721, 23.478], [0.219, 10.308, 22.372], [7.175, 7.48, 16.723], [7.219, 3.615, 23.903], [10.374, 10.17, 20.204], [0.219, 8.869, 23.901], [8.968, 1.221, 21.891], [6.953, 5.091, 20.169], [4.844, 5.487, 16.057], [0.341, 4.988, 20.24], [6.976, 5.851, 15.551], [9.238, 1.6, 19.859], [8.988, 5.392, 19.612], [8.969, 7.721, 23.479], [8.971, 6.472, 21.894], [3.721, 6.425, 23.85], [5.469, 2.469, 23.477], [5.468, 1.22, 21.892], [0.22, 1.175, 23.844], [2.408, 1.89, 19.828], [7.218, 8.866, 23.902], [0.909, 9.067, 17.408], [5.468, 6.468, 21.894], [0.699, 1.553, 16.113], [8.97, 2.47, 23.477], [1.969, 7.722, 23.482], [6.254, 1.425, 18.297], [8.323, 3.293, 18.939], [0.22, 5.06, 22.379], [5.471, 9.191, 22.086], [3.721, 5.059, 22.377], [7.221, 1.174, 23.849], [8.761, 9.042, 19.539], [7.221, 5.057, 22.376], [1.969, 6.472, 21.897], [1.97, 2.47, 23.474], [7.221, 10.308, 22.375], [3.72, 3.616, 23.902], [2.57, 2.732, 14.291], [1.366, 0.134, 16.814], [5.462, 10.427, 14.555], [1.422, 0.782, 13.969], [1.985, 0.552, 18.401], [10.414, 9.685, 14.458], [3.081, 5.233, 16.908], [5.656, 6.675, 17.792], [9.889, 3.871, 15.138], [8.073, 4.257, 16.445], [8.709, 8.508, 17.583], [9.766, 7.27, 15.497], [7.166, 0.033, 14.424], [5.452, 9.989, 19.498], [4.568, 4.365, 14.41], [3.86, 9.384, 17.83], [0.574, 4.494, 12.622], [5.907, 4.031, 17.282], [7.386, 0.556, 17.27], [9.848, 3.637, 13.434], [7.639, 1.261, 15.678], [1.511, 3.686, 16.274]]}, "structure_after_r2SCAN": {"cell_angstrom": [10.5, 10.5, 29.0], "elements": "Si O O O O Si Si O O O Si O Si O O Si Si O Si Si O O O O O O O Si O O Si O O O O O O O Si O Si Si O O Si O Si O O O O Si O O O O Si O O O Si O O Si O O Si O O Si Si Si O O O O Hf O O Hf Hf O O O O O Hf O O O O O Hf O O O Hf O O O O O O Hf O O Hf Hf Hf O O O O O Hf O O Hf Hf Hf O O Hf O O Hf O O O O Hf Hf O O Hf O Hf O Hf Hf O Hf Hf O O Ge O Gd O O O O O Gd O O Ge Gd O O O O Ge Ge O Gd", "tags": "1111101001001000110101010100110100111100100110101001001000011110010110111121112112111211121211222122111121221212211111122222212121221122221222221111111111111111111111", "positions_angstrom": [[8.217, 4.926, 11.362], [7.25, 6.163, 11.779], [1.73, 8.385, 10.755], [10.234, 1.843, 12.94], [8.447, 4.028, 12.702], [1.683, 9.349, 5.82], [9.224, 6.782, 9.516], [3.358, 4.165, 8.416], [4.925, 0.256, 5.578], [8.523, 7.982, 10.358], [9.61, 0.079, 6.004], [5.833, 0.377, 8.044], [4.796, 1.644, 10.92], [0.012, 7.313, 8.696], [5.95, 8.423, 5.248], [5.747, 9.278, 8.314], [7.688, 2.395, 9.829], [4.742, 2.325, 12.406], [7.364, 8.308, 6.092], [3.781, 3.267, 13.337], [2.105, 6.207, 7.663], [5.034, 7.242, 15.516], [8.967, 1.576, 5.826], [9.069, 0.105, 18.082], [4.511, 8.769, 7.369], [5.623, 8.73, 9.79], [7.072, 8.589, 7.676], [4.584, 9.181, 5.775], [8.01, 0.438, 12.966], [2.306, 0.119, 12.01], [1.116, 0.447, 8.125], [4.954, 0.102, 11.361], [8.209, 4.13, 6.516], [3.106, 8.949, 5.097], [9.099, 7.703, 12.946], [2.262, 6.434, 12.237], [6.188, 1.96, 10.153], [6.722, 8.714, 12.168], [8.014, 2.541, 6.748], [8.266, 6.064, 8.417], [7.917, 7.659, 11.845], [0.682, 6.831, 7.292], [0.907, 7.991, 6.213], [10.263, 10.09, 11.719], [5.368, 9.084, 11.339], [1.533, 2.036, 8.11], [9.275, 0.822, 12.046], [8.243, 2.182, 8.32], [1.596, 4.954, 10.118], [2.145, 10.183, 7.132], [6.48, 2.259, 6.34], [1.273, 9.898, 11.056], [10.131, 0.107, 7.562], [10.202, 5.732, 6.636], [7.663, 3.957, 10.221], [7.892, 6.78, 5.923], [8.597, 5.654, 6.867], [3.987, 2.076, 7.15], [8.492, 9.428, 5.685], [9.518, 5.657, 10.678], [1.835, 4.958, 11.738], [3.513, 6.594, 9.857], [8.753, 1.573, 10.74], [5.31, 1.259, 6.782], [0.48, 10.253, 5.126], [3.626, 1.964, 9.809], [3.064, 2.584, 8.348], [1.161, 0.057, 9.629], [4.177, 8.157, 11.896], [2.675, 5.5, 8.983], [2.95, 7.419, 11.166], [9.529, 8.214, 14.442], [4.051, 4.885, 19.963], [3.085, 4.04, 12.093], [2.125, 8.778, 21.998], [8.522, 5.619, 17.672], [2.541, 8.679, 19.078], [4.415, 2.178, 19.681], [9.124, 8.778, 21.996], [4.592, 9.075, 15.896], [2.214, 4.905, 19.0], [3.876, 8.452, 23.81], [9.879, 6.899, 19.417], [2.776, 9.933, 15.504], [0.481, 4.907, 17.532], [2.121, 0.805, 21.796], [10.534, 6.885, 17.408], [7.999, 8.759, 14.969], [4.186, 7.742, 19.88], [5.624, 3.526, 21.996], [6.487, 9.277, 17.093], [9.125, 3.53, 22.0], [5.55, 6.371, 19.749], [0.545, 1.923, 20.041], [3.874, 0.759, 23.75], [0.373, 6.011, 23.761], [3.876, 9.891, 22.28], [2.228, 2.981, 18.374], [7.375, 6.01, 23.756], [2.126, 3.53, 21.995], [1.858, 6.838, 18.638], [7.672, -0.31, 20.21], [3.567, -0.352, 20.221], [6.05, 2.984, 19.099], [0.377, 3.2, 23.809], [7.049, 7.754, 19.74], [5.624, 7.306, 23.386], [0.374, 9.893, 22.281], [7.328, 7.127, 16.666], [7.373, 3.2, 23.811], [10.566, 9.735, 20.135], [0.374, 8.454, 23.809], [9.122, 0.806, 21.799], [7.109, 4.721, 20.106], [4.954, 5.221, 16.082], [0.48, 4.607, 20.179], [7.067, 5.48, 15.537], [9.342, 1.246, 19.781], [9.143, 5.026, 19.539], [9.124, 7.306, 23.387], [9.126, 6.057, 21.802], [3.876, 6.01, 23.758], [5.624, 2.054, 23.386], [5.622, 0.805, 21.8], [0.374, 0.76, 23.752], [2.509, 1.498, 19.759], [7.373, 8.451, 23.81], [1.063, 8.683, 17.314], [5.622, 6.053, 21.802], [0.818, 1.245, 16.1], [9.124, 2.055, 23.385], [2.124, 7.307, 23.39], [6.425, 1.135, 18.287], [8.463, 2.934, 18.881], [0.375, 4.645, 22.287], [5.625, 8.776, 21.994], [3.875, 4.644, 22.285], [7.375, 0.759, 23.757], [8.919, 8.659, 19.506], [7.375, 4.642, 22.284], [2.123, 6.057, 21.805], [2.125, 2.055, 23.382], [7.376, 9.893, 22.283], [3.874, 3.201, 23.81], [2.608, 2.542, 14.233], [1.469, -0.227, 16.726], [5.59, 10.189, 14.549], [1.517, 0.552, 13.912], [2.098, 0.186, 18.321], [10.572, 9.413, 14.487], [3.201, 4.964, 16.961], [5.826, 6.364, 17.754], [9.983, 3.62, 15.13], [8.14, 3.832, 16.45], [8.839, 8.145, 17.556], [9.84, 6.981, 15.452], [7.292, -0.181, 14.407], [5.58, 9.649, 19.424], [4.58, 4.196, 14.4], [3.987, 9.05, 17.758], [0.61, 4.525, 12.663], [5.935, 3.719, 17.301], [7.535, 0.241, 17.256], [9.946, 3.538, 13.42], [7.761, 1.025, 15.688], [1.621, 3.381, 16.276]]}, "run_times": ["melt and quench of 2 cells with the learned potential PET-MAD, 64 runs (166 atoms): 2,104 to 4,694 s each on 4 vCPUs (AMD EPYC, Intel Xeon).", "r²SCAN relaxation in VASP, 128 runs (166 atoms): 551 to 18,823 s each on 16 vCPUs (AMD EPYC, Intel Xeon).", "HSE06 single point in VASP, 4 runs (166 atoms): 1,430 to 2,333 s each on 16 vCPUs (AMD EPYC, Intel Xeon)."]}